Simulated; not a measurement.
{"formula": "BeO", "space_group": "P6_3mc", "property": "barrier to an ion's migration", "of": {"ion": "O", "charge": -2, "mechanism": "vacancy", "path": "the easiest"}, "method": {"name": "r²SCAN in a supercell, on paths from nudged elastic bands in the learned potential PET-MAD", "program": "The DFT code, with UPET 0.3.1 and ASE 3.30 for the paths", "known_error": "For doubly charged ions in crystals without moments we have compared only four barriers with measurements, which plain r²SCAN missed by 0.1 to 0.3 eV, three of them too low."}, "notes": ["The barrier is the least energy, above the lowest form of one isolated vacancy, at which the hops that were found join into an endless path. The energy to make the vacancy, its binding to other defects, and zero-point motion are left out.", "The supercell has 72 atoms and repeats every 8.1 Å, with the crystal's lattice held. The vacancy is made by removing O²⁻, against a uniform background charge, so no polaron goes with it.", "The potential's own values come from structures that the learned potential PET-MAD relaxed and DFT didn't. The potential was trained on r²SCAN, and has no notion of charge.", "Fixed settings of the search for hops, unless a run says otherwise: BFGS relaxes the defect's forms to 0.015 eV/Å or for 150 steps, whichever comes first. A band starts with 5 to 9 images between its ends, and has springs of 1 eV/Å² and the improved tangent. FIRE moves it to 0.3 eV/Å or for 25 steps, and then, with its top image climbing and looser limits for the others, to 0.04 eV/Å or for 80 steps. A band that passes a resting place is split there. A top image that hasn't settled is then moved on its own, by BFGS. A hop is given up if its ends relax to other places, if over 0.12 eV/Å is left on its top image, or if an atom jumps over 2.2 Å between images. In a larger cell BFGS relaxes each form and saddle to 0.01 eV/Å or for 110 steps, with a saddle kept from moving along its band. Any band still running 120 minutes into the search is stopped, and so is any relaxation at 180 minutes.", "Fixed settings of DFT's correction of a hop: it takes up to 10 quasi-Newton steps, which start from the potential's force constants and move no atom over 0.2 Å. They end once the next is predicted to change the energy by under 0.02 eV, or 0.06 after the last that is allowed, and that change is added. A saddle whose first forces reach 0.15 eV/Å (rms) is also tested by a step off it, if any step is left.", "The remaining notes are on the crystal's structure and ground state.", "The gap in r²SCAN is typically 20 to 30% too narrow, by our tests."], "caution": "Some of these results are doubtful; see the notes after them.", "structure": {"cell": {"a": 2.69, "c": 4.37}, "sites": [["Be", "2b", "1/3", "2/3", 0], ["O", "2b", "1/3", "2/3", 0.3777]], "relaxed_in": "r²SCAN", "starting_structure": "a measured one from the Crystallography Open Database"}, "values": {"barrier_eV": 2.29, "path_crosses_the_crystal": "in all three directions", "hops_calculated_in_DFT": [{"between": "two O sites", "length_Å": 2.68, "saddle_above_the_lowest_form_eV": 2.29}, {"between": "two O sites", "length_Å": 2.69, "direction": "along a", "saddle_above_the_lowest_form_eV": 2.74}], "neighbours_of_the_moving_ion": {"at_the_limiting_saddle": "2 Be at 1.45 to 1.55 Å", "nearest_other_atom_there": "Be at 2.28 Å", "nearest_Be_there_had_they_not_moved": "1.15 to 1.56 Å", "nearest_Be_when_it_is_on_its_lattice_site": "4 at 1.64 Å"}, "by_the_learned_potential_alone": {"barrier_without_size_correction_eV": 2.5, "energies_along_the_limiting_hop_without_size_correction_eV": [0.22, 0.69, 1.62, 2.5, 1.88, 0.32, 0.23], "limiting_hop_bows_by_Å": 0.3}}, "ground_state": {"method": "r²SCAN", "program": "dft", "energy_above_hull_meV_per_atom": 0, "magnetic_order": "none"}, "notes_on_the_results": {"notes": ["The barrier isn't corrected for the strain between the defect and its periodic copies, which is often worth 0.1 eV. The potential's correction, from a cell of 216 atoms (11.9 Å), wasn't applied, since its energies, on structures that it relaxed and DFT didn't, shift there against each other by up to 0.38 eV, which for an anion's vacancy may come from a change of its charge in the potential, and not from strain. By a sum over point charges, the charge's interaction with its copies makes the barrier too high by about 0.6 eV divided by the static permittivity, which wasn't calculated.", "On the potential's vacancy and saddle, r²SCAN found forces of 0.13 eV/Å (rms). Relaxing them in r²SCAN moved atoms by up to 0.07 Å. That took 1 step for the vacancy and 1 step for the saddle.", "In the potential the limiting hop starts and ends above the vacancy's lowest form, with the atoms round it relaxed differently. DFT started the vacancy only from the potential's lowest form, which needn't be the lowest in DFT.", "In the supercell the potential has 2.50 eV for the saddle that limits its own easiest path, and on the same structures, with no atom moved, a second potential, PET-OMat, has 2.34 eV.", "The search follows a limited number of forms and hops, and can miss a lower path. Of 3 candidate hops, 2 were followed to a saddle."]}, "run_times": {"this_property": ["The learned potential PET-MAD, relaxations and nudged elastic bands for a vacancy's hops (71 atoms, at least 2 paths, minima and saddles relaxed again with 215 atoms): 3.5 min on 16 vCPUs (Intel Xeon).", "The learned potential PET-MAD, finite-difference Hessian to precondition DFT's steps, 3 runs (71 atoms): 48 to 52 s each on 4 vCPUs (Intel Xeon), summing to 2.5 min.", "r²SCAN single point, 7 runs (71 atoms, 1 k-point, charged cell): 8 to 12 s each on 4 vCPUs (AMD EPYC), summing to 73 s.", "Together these used 71 vCPU-minutes."]}}